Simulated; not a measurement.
{"formula": "CaAl2Si2O7(OH)2·H2O", "space_group": "Cmcm", "property": "relaxed structure and ground state", "method": {"name": "LAK", "program": "VASP 6.6.1", "in_general": "The crystal is relaxed with density functional theory in VASP, a plane-wave PAW code, using LAK, a meta-GGA functional, with spin. DFT starts from a learned potential's guess (PET-MAD or PET-OMat) where that lies near the starting structure, and from the starting structure too where the guess goes far. A few collinear magnetic orders are tried wherever a moment survives, and the relaxation keeps the starting symmetry unless such an order lowers it. All this is at 0 K, for perfectly ordered crystals, without zero-point energy, spin–orbit coupling, a Hubbard U or long-range dispersion forces. VASP gives the energies, forces and stresses, and our own optimiser moves the atoms and the cell, with the stress corrected for the finite cutoff."}, "structure": {"cell": {"a": 5.843, "b": 8.841, "c": 13.174}, "sites": [["Ca", "4c", 0, 0.1655, 0.25], ["Al", "8d", 0.25, 0.25, 0], ["H", "8f", 0, 0.036, 0.5643], ["H", "8f", 0, 0.1658, 0.6889], ["Si", "8f", 0, 0.4833, 0.6331], ["O", "4c", 0, 0.4498, 0.25], ["O", "4c", 0, 0.8955, 0.25], ["O", "8f", 0, 0.1432, 0.5515], ["O", "8f", 0, 0.3598, 0.0659], ["O", "16h", 0.2279, 0.3825, 0.6153]], "relaxed_in": "LAK", "starting_structure": "a measured one from the Crystallography Open Database", "before_relaxation": {"space_group": "Cmcm", "cell": {"a": 5.85, "b": 8.79, "c": 13.122}, "sites": [["Ca", "4c", 0, 0.1667, 0.25], ["Al", "8d", 0.25, 0.25, 0], ["H", "8f", 0, 0.0383, 0.561], ["H", "8f", 0, 0.1623, 0.6886], ["Si", "8f", 0, 0.4807, 0.6328], ["O", "4c", 0, 0.4504, 0.25], ["O", "4c", 0, 0.8899, 0.25], ["O", "8f", 0, 0.1382, 0.5477], ["O", "8f", 0, 0.3629, 0.0648], ["O", "16h", 0.2273, 0.3785, 0.617]]}}, "values": {"volume_Å3_per_atom": 8.95, "density_g_per_cm3": 3.07, "formation_energy_eV_per_atom": -2.567, "band_gap_eV": 6.14, "least_direct_gap_eV": 6.14, "magnetic_order": "none"}, "measured": ["Measured at 295 K: a = 5.850 Å, b = 8.790 Å and c = 13.122 Å (Kolesov et al., European Journal of Mineralogy, 2007; COD 9010839). The relaxed volume is 0.9% larger. In the measured cell, the relaxed fractional coordinates put every atom within 0.07 Å of its measured place."], "notes_on_the_results": {"notes": ["Relaxed CaAl₂Si₂O₇(OH)₂·H₂O: space group Cmcm, 38 atoms in the primitive cell, 8.95 Å³ per atom, 3.07 g/cm³", "Neighbours: Ca has 8 O (6 at 2.39 to 2.51 and 2 at 2.97 Å) [4 more O at 3.49 to 3.56 Å]. Al has 6 O (2 at 1.87, 2 at 1.92 and 2 at 1.96 Å) [AlO₆ octahedron, angles 80 to 100°]. H1 has 1 O at 0.96 Å, and faces 2 O at 2.20 Å (O–H···O 131°). H2 has 1 O at 0.97 Å, and faces 1 O at 1.82 Å (O–H···O 140°). Si has 4 O (2 at 1.62 and 2 at 1.65 Å) [SiO₄ tetrahedron, angles 102 to 113°]. O1 has 2 Si at 1.65 Å (138° apart) and 1 Ca at 2.51 Å. O2 has 2 H at 0.97 Å (112° apart) and 1 Ca at 2.39 Å. O3 has 1 H at 0.96 Å and 2 Al at 1.87 Å (Al–O–Al 103°). O4 has 1 Si at 1.65 Å, 2 Al at 1.96 Å and 1 Ca at 2.97 Å. O5 has 1 Si at 1.62 Å, 1 Al at 1.92 Å (Si–O–Al 120°) and 1 Ca at 2.42 Å. The shortest Al–Al distance is 2.92 Å, Al–Si 3.08 Å, Si–Si 3.08 Å, Ca–Si 3.47 Å and Ca–Al 3.68 Å.", "Formation energy: −2.567 eV per atom, from fcc Ca (space group Fm-3m), fcc Al (space group Fm-3m), H₂ molecules, Si (space group Fd-3m) and O₂ molecules.", "Magnetism: no moments survive from a start with parallel spins.", "Band gap (LAK): 6.14 eV, direct, at Γ."]}, "run_times": {"this_calculation": ["The learned potential PET-MAD, first guess at the structure, which DFT may not use (38 atoms): 12 s on 4 vCPUs (Intel Xeon).", "VASP, LAK single point (38 atoms, 16 k-points, spin-polarised, light settings): 14 min on 4 vCPUs (AMD EPYC).", "VASP, LAK single point (38 atoms, 64 k-points): 6.7 min on 16 vCPUs (AMD EPYC).", "The learned potential PET-OMat, finite-difference Hessian to precondition DFT's relaxation (38 atoms): 11 s on 4 vCPUs (Intel Xeon).", "VASP, LAK relaxation (38 atoms, 16 k-points, 3 steps): 4.1 min on 16 vCPUs (Intel Xeon).", "VASP, LAK single point with band energies (38 atoms, 32 k-points, bands at 62 k-points): 13 min on 16 vCPUs (AMD EPYC).", "Together these used 7.4 vCPU-hours."]}}